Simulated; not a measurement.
{"formula": "Rb2NaU2O7", "space_group": "Cmcm", "property": "orbital make-up of the electronic states", "method": {"name": "r²SCAN+U (U = 1 eV on uranium), with Löwdin's projections of the states", "program": "dft", "known_error": "We haven't tested it with a U on an f shell, and without a U another choice of orbitals often changes a share by 10 to 60% of itself, and typically moves a centre by 0.1 eV, or by 0.3 for an early metal's d and 0.7 for a metal's p."}, "notes": ["The DFT code projects the states on free atoms' orbitals, made orthogonal by Löwdin's method, and our own script averages over energy, so counts and shares are approximate.", "A shell's centre is the mean energy of the middle 80% of its filled states, over all its element's atoms, and its marks are the means around their 10% and 90% points. Its count includes its share of the bonds, so a formally empty shell has one too.", "What a shell has below the lowest energy that is counted, as in the 2s bands of N, O and F, is left out, so its count can be short.", "Energies are from the valence-band top, and states are counted down to −12 eV, or −17 for Rb 4p. A shell may have gaps between its marks, so its centre is a mean and needn't be a level. Weight in a distant band can pull a mark far out, and the centre too.", "The U lowers the filled states of the shell that it acts on and raises the empty ones, so these figures depend on its size.", "In reality the 5f states of U are much changed by spin–orbit coupling and by correlation, which are left out, so their figures are only a rough guide.", "The shares of the highest filled and the lowest empty state are means over any states that are degenerate with them. Those within 0.3 eV can differ, since a flatter band nearby can outweigh that state.", "The rest of the states lies in shells that aren't named, such as most elements' outer s, or in no orbital, as between the atoms. Most metals' empty p shells aren't projected on, so their neighbours' counts and shares take in part of that weight.", "The d shell of U is wide enough to take in part of the neighbours' states, so its weight in the filled states can be too high.", "These states are calculated without spin–orbit coupling, which would split Rb 4p.", "The remaining notes are on the crystal's structure and ground state.", "The ground state's moments on uranium are the spins alone, without the orbital moments that spin–orbit coupling brings. The real moments on uranium, and their order, may be quite different, or they may vanish.", "In our tests on UO₂, CeO₂ and CeF₃, the gap in r²SCAN+U was about 1 to 3 eV too narrow (against the measured gaps in Chen and Kaltsoyannis, J. Phys. Chem. C 126, 11426, 2022; Lukens et al., Chemical Science, 2023; and Itoh et al., Journal of Luminescence, 2009).", "With spin–orbit coupling a gap in r²SCAN+U is usually too narrow, so it needn't be nearer the real one than the gap without.", "r²SCAN+U can choose the wrong magnetic order, or give one to a crystal that really has none.", "With a U, an order of the f orbitals can distort a crystal far more than it really does."], "caution": "The crystal's structure or ground state is in some doubt; see the notes after the results.", "values": {"filled_shells": {"Rb 4p": {"electrons_per_atom": 5.9, "centre_eV": -10.51, "lower_mark_eV": -10.7, "upper_mark_eV": -10.4}, "U 6d": {"electrons_per_atom": 1.7, "centre_eV": -4.1, "lower_mark_eV": -5.2, "upper_mark_eV": -2.8}, "U 5f": {"electrons_per_atom": 2.5, "centre_eV": -2.32, "lower_mark_eV": -3.8, "upper_mark_eV": 0.0}, "O 2p": {"electrons_per_atom": 4.7, "centre_eV": -2.96, "lower_mark_eV": -4.6, "upper_mark_eV": -1.6}}, "shares_within_0.3_eV_of_the_valence_band_top_percent": {"U 5f": 99}, "shares_within_0.3_eV_of_the_conduction_band_bottom_percent": {"U 5f": 100}, "shares_of_the_highest_filled_state_percent": {"U 5f": 99}, "shares_of_the_lowest_empty_state_percent": {"U 5f": 99, "the rest": 1}, "other_spins_edge_below_the_valence_band_top_eV": 0.97, "other_spins_edge_above_the_conduction_band_bottom_eV": 0.04, "top_and_bottom_have_opposite_spins": true}, "structure": {"cell": {"a": 6.106, "b": 22.563, "c": 6.095}, "sites": [["Rb", "4c", 0, 0.0585, 0.25], ["Rb", "4c", 0, 0.4411, 0.25], ["Na", "4c", 0, 0.2406, 0.25], ["U", "4c", 0, 0.6555, 0.25], ["U", "4c", 0, 0.8427, 0.25], ["O", "4c", 0, 0.5677, 0.25], ["O", "4c", 0, 0.7515, 0.25], ["O", "4c", 0, 0.9294, 0.25], ["O", "16h", 0.2428, 0.16, 0.5011]], "relaxed_in": "r²SCAN+U (U = 1 eV on uranium)", "starting_structure": "a calculated one from the Alexandria database"}, "ground_state": {"method": "r²SCAN+U", "program": "dft", "energy_above_hull_meV_per_atom": 66, "magnetic_order": "ferromagnetic"}, "notes_on_the_results": {"notes": ["The highest energy at which Rb 4p holds most of the states is −10.30 eV, and the next band begins 4.90 eV above that.", "The remaining notes are on the crystal's structure and ground state.", "The crystal's relaxation began in space group I4/mmm with 12 atoms in the primitive cell, and didn't keep that symmetry.", "The electrons with a U may settle in several states, and this is the lowest that a search found in this cell."]}, "run_times": {"this_property": ["r²SCAN+U single point with density of states (24 atoms, 100 k-points, 900-point k-mesh for the density of states, spin-polarised): 83 s on 16 vCPUs (AMD EPYC)."]}}